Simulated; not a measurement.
{"formula": "Ba6Sb3P", "space_group": "P2_1/c", "property": "band gap", "method": {"name": "HSE06, without phonons or spin–orbit coupling, but for the values that name the coupling", "program": "dft", "known_error": "In our tests on 150 semiconductors to which it gave 1 to 4 eV, HSE06 missed the measured gap by 0.3 eV on average, and was up to about 1 eV too narrow in ionic ones."}, "notes": ["The change that spin–orbit coupling makes to the gap is from HSE06 made self-consistent with it.", "In our tests on 16 gaps under 4 eV, HSE06 with the coupling was 0.2 eV narrower than measured on average, and it can be 1 eV narrower in an ionic crystal.", "Coordinates of k are in the reciprocal axes of the conventional cell."], "values": {"band_gap_eV": 1.37, "gap_type": "direct", "valence_top_at": "Γ", "conduction_bottom_at": "Γ", "least_direct_gap_eV": 1.37, "band_gap_with_spin_orbit_eV": 1.29, "gap_type_with_spin_orbit": "indirect, but nearly direct", "least_direct_gap_with_spin_orbit_eV": 1.3}, "structure": {"cell": {"a": 8.389, "b": 9.039, "c": 14.513, "beta": 125.22}, "sites": [["Ba", "4e", 0.1278, 0.1798, 0.433], ["Ba", "4e", 0.2537, 0.6968, 0.4284], ["Ba", "4e", 0.4038, 0.0724, 0.2597], ["Sb", "2a", 0, 0, 0], ["Sb", "4e", 0.2211, 0.0806, 0.7491], ["P", "2d", 0.5, 0, 0.5]], "relaxed_in": "r²SCAN+rVV10", "starting_structure": "a calculated one from the Alexandria database"}, "ground_state": {"method": "r²SCAN+rVV10", "program": "dft", "energy_above_hull_meV_per_atom": 57, "band_gap_eV": 1.11, "band_gap_with_spin_orbit_eV": 1.04, "magnetic_order": "none"}, "notes_on_the_results": {"notes": ["The valence bands are as high at the zone-boundary point k = (0.5, 0.5, −0.5), to within 0.01 eV."]}, "run_times": {"this_property": ["HSE06 single point with band energies (20 atoms, 12 k-points, bands at 9 k-points): 36 s on 32 vCPUs (AMD EPYC).", "HSE06 single point (20 atoms, 4 k-points): 12 s on 32 vCPUs (AMD EPYC).", "HSE06+SOC single point (20 atoms, 4 k-points): 35 s on 32 vCPUs (AMD EPYC).", "Together these used 44 vCPU-minutes."]}}